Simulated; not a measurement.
{"formula": "LaTiNbO6", "space_group": "C2", "property": "infrared spectrum", "method": {"name": "r²SCAN, from the harmonic vibrations at Γ and the Born charges", "program": "dft", "known_error": "In our tests of r²SCAN on 200 measured infrared and Raman lines of 41 crystals, half of the frequencies were within 1.6% and nine in ten within 7%, soft ones worst, but no intensity was compared with a measurement."}, "notes": ["By symmetry, the optical modes are 25A + 26B, seen in both Raman and infrared spectra.", "Only a few kinds of bond are examined in naming a mode's motion, so it may also stretch others.", "The lines are at their harmonic, transverse frequencies. Stability away from Γ wasn't calculated. Intensities are areas, averaged over directions and for a mole of the formula as it's written. A relative one has the largest as 100. Brackets give the direction of the field that is absorbed. Only the main shares of the kinetic energy are given.", "The remaining notes are on the crystal's structure and ground state.", "In a wide-gap oxide of Ti, V, Nb, Ta, Mo or W, the gap in r²SCAN is typically 0 to 15% below the measured edge of absorption, by our tests."], "values": {"infrared_active_lines": 51, "strongest_line_cm-1": 315, "its_intensity_km_per_mol": 1685, "total_intensity_km_per_mol": 12453, "highest_polar_longitudinal_frequency_cm-1": 799, "lines": [{"frequency_cm-1": 77, "symmetry": "A (∥ b)", "relative_intensity": 0, "raman_active": true, "kinetic_energy": "La 74%, Nb 16%"}, {"frequency_cm-1": 89, "symmetry": "B (⊥ b)", "relative_intensity": 0, "raman_active": true, "kinetic_energy": "Ti 50%, Nb 46%"}, {"frequency_cm-1": 94, "symmetry": "A (∥ b)", "relative_intensity": 0, "raman_active": true, "kinetic_energy": "Nb 50%, Ti 28%, O 21%"}, {"frequency_cm-1": 102, "symmetry": "B (⊥ b)", "relative_intensity": 2, "raman_active": true, "kinetic_energy": "La 84%"}, {"frequency_cm-1": 110, "symmetry": "A (∥ b)", "relative_intensity": 12, "raman_active": true, "kinetic_energy": "La 47%, Nb 19%, O 19%"}, {"frequency_cm-1": 116, "symmetry": "B (⊥ b)", "relative_intensity": 17, "raman_active": true, "kinetic_energy": "La 56%, O 31%"}, {"frequency_cm-1": 123, "symmetry": "B (⊥ b)", "relative_intensity": 0, "raman_active": true, "kinetic_energy": "La 96%"}, {"frequency_cm-1": 149, "symmetry": "B (⊥ b)", "relative_intensity": 17, "raman_active": true, "kinetic_energy": "La 60%, O 21%"}, {"frequency_cm-1": 150, "symmetry": "A (∥ b)", "relative_intensity": 4, "raman_active": true, "kinetic_energy": "Nb 43%, O 26%, La 21%"}, {"frequency_cm-1": 167, "symmetry": "A (∥ b)", "relative_intensity": 0, "raman_active": true, "kinetic_energy": "O 44%, Ti 32%"}, {"frequency_cm-1": 173, "symmetry": "B (⊥ b)", "relative_intensity": 0, "raman_active": true, "kinetic_energy": "O 90%"}, {"frequency_cm-1": 204, "symmetry": "A (∥ b)", "relative_intensity": 6, "raman_active": true, "kinetic_energy": "O 93%"}, {"frequency_cm-1": 207, "symmetry": "B (⊥ b)", "relative_intensity": 0, "raman_active": true, "kinetic_energy": "Nb 42%, O 40%"}, {"frequency_cm-1": 209, "symmetry": "A (∥ b)", "relative_intensity": 18, "raman_active": true, "kinetic_energy": "O 84%"}, {"frequency_cm-1": 224, "symmetry": "B (⊥ b)", "relative_intensity": 3, "raman_active": true, "kinetic_energy": "O 85%"}, {"frequency_cm-1": 228, "symmetry": "A (∥ b)", "relative_intensity": 0, "raman_active": true, "kinetic_energy": "O 72%, Ti 19%"}, {"frequency_cm-1": 243, "symmetry": "B (⊥ b)", "relative_intensity": 15, "raman_active": true, "kinetic_energy": "O 90%"}, {"frequency_cm-1": 251, "symmetry": "A (∥ b)", "relative_intensity": 34, "raman_active": true, "kinetic_energy": "O 76%"}, {"frequency_cm-1": 255, "symmetry": "B (⊥ b)", "relative_intensity": 33, "raman_active": true, "kinetic_energy": "O 70%, Nb 21%"}, {"frequency_cm-1": 280, "symmetry": "B (⊥ b)", "relative_intensity": 47, "raman_active": true, "kinetic_energy": "O 74%"}, {"frequency_cm-1": 285, "symmetry": "A (∥ b)", "relative_intensity": 2, "raman_active": true, "kinetic_energy": "O 97%"}, {"frequency_cm-1": 286, "symmetry": "B (⊥ b)", "relative_intensity": 51, "raman_active": true, "kinetic_energy": "O 49%, Ti 47%"}, {"frequency_cm-1": 315, "symmetry": "A (∥ b)", "relative_intensity": 100, "raman_active": true, "kinetic_energy": "O 82%"}, {"frequency_cm-1": 339, "symmetry": "A (∥ b)", "relative_intensity": 37, "raman_active": true, "kinetic_energy": "O 63%, Ti 30%", "motion": "stretches Ti–O"}, {"frequency_cm-1": 350, "symmetry": "A (∥ b)", "relative_intensity": 5, "raman_active": true, "kinetic_energy": "Ti 45%, Nb 28%, O 27%"}, {"frequency_cm-1": 352, "symmetry": "B (⊥ b)", "relative_intensity": 23, "raman_active": true, "kinetic_energy": "O 66%, Ti 26%"}, {"frequency_cm-1": 368, "symmetry": "B (⊥ b)", "relative_intensity": 71, "raman_active": true, "kinetic_energy": "O 90%"}, {"frequency_cm-1": 386, "symmetry": "A (∥ b)", "relative_intensity": 6, "raman_active": true, "kinetic_energy": "O 73%, Ti 22%"}, {"frequency_cm-1": 388, "symmetry": "B (⊥ b)", "relative_intensity": 6, "raman_active": true, "kinetic_energy": "O 44%, Ti 40%, Nb 15%"}, {"frequency_cm-1": 404, "symmetry": "A (∥ b)", "relative_intensity": 13, "raman_active": true, "kinetic_energy": "O 84%"}, {"frequency_cm-1": 422, "symmetry": "B (⊥ b)", "relative_intensity": 15, "raman_active": true, "kinetic_energy": "O 95%"}, {"frequency_cm-1": 432, "symmetry": "A (∥ b)", "relative_intensity": 0, "raman_active": true, "kinetic_energy": "O 95%", "motion": "stretches Ti–O"}, {"frequency_cm-1": 441, "symmetry": "B (⊥ b)", "relative_intensity": 10, "raman_active": true, "kinetic_energy": "O 93%", "motion": "stretches Ti–O"}, {"frequency_cm-1": 456, "symmetry": "B (⊥ b)", "relative_intensity": 7, "raman_active": true, "kinetic_energy": "O 88%", "motion": "stretches Ti–O"}, {"frequency_cm-1": 472, "symmetry": "A (∥ b)", "relative_intensity": 4, "raman_active": true, "kinetic_energy": "O 84%"}, {"frequency_cm-1": 477, "symmetry": "B (⊥ b)", "relative_intensity": 1, "raman_active": true, "kinetic_energy": "O 97%", "motion": "stretches Nb–O"}, {"frequency_cm-1": 479, "symmetry": "A (∥ b)", "relative_intensity": 0, "raman_active": true, "kinetic_energy": "O 97%", "motion": "stretches Ti–O"}, {"frequency_cm-1": 497, "symmetry": "A (∥ b)", "relative_intensity": 14, "raman_active": true, "kinetic_energy": "O 90%", "motion": "stretches Nb–O"}, {"frequency_cm-1": 525, "symmetry": "B (⊥ b)", "relative_intensity": 24, "raman_active": true, "kinetic_energy": "O 82%", "motion": "stretches Nb–O"}, {"frequency_cm-1": 536, "symmetry": "B (⊥ b)", "relative_intensity": 57, "raman_active": true, "kinetic_energy": "O 75%", "motion": "stretches Nb–O"}, {"frequency_cm-1": 553, "symmetry": "A (∥ b)", "relative_intensity": 0, "raman_active": true, "kinetic_energy": "O 77%", "motion": "stretches Nb–O"}, {"frequency_cm-1": 562, "symmetry": "B (⊥ b)", "relative_intensity": 19, "raman_active": true, "kinetic_energy": "O 85%", "motion": "stretches Ti–O"}, {"frequency_cm-1": 564, "symmetry": "A (∥ b)", "relative_intensity": 2, "raman_active": true, "kinetic_energy": "O 81%", "motion": "stretches Nb–O and Ti–O"}, {"frequency_cm-1": 595, "symmetry": "B (⊥ b)", "relative_intensity": 14, "raman_active": true, "kinetic_energy": "O 92%", "motion": "stretches Nb–O"}, {"frequency_cm-1": 620, "symmetry": "A (∥ b)", "relative_intensity": 0, "raman_active": true, "kinetic_energy": "O 91%", "motion": "stretches Nb–O"}, {"frequency_cm-1": 634, "symmetry": "B (⊥ b)", "relative_intensity": 0, "raman_active": true, "kinetic_energy": "O 88%", "motion": "stretches Nb–O and Ti–O"}, {"frequency_cm-1": 658, "symmetry": "A (∥ b)", "relative_intensity": 22, "raman_active": true, "kinetic_energy": "O 95%", "motion": "stretches Nb–O"}, {"frequency_cm-1": 691, "symmetry": "A (∥ b)", "relative_intensity": 3, "raman_active": true, "kinetic_energy": "O 98%", "motion": "stretches Ti–O"}, {"frequency_cm-1": 691, "symmetry": "B (⊥ b)", "relative_intensity": 5, "raman_active": true, "kinetic_energy": "O 94%", "motion": "stretches Ti–O"}, {"frequency_cm-1": 751, "symmetry": "B (⊥ b)", "relative_intensity": 10, "raman_active": true, "kinetic_energy": "O 95%", "motion": "stretches Nb–O"}, {"frequency_cm-1": 753, "symmetry": "A (∥ b)", "relative_intensity": 4, "raman_active": true, "kinetic_energy": "O 99%", "motion": "stretches Nb–O"}]}, "structure": {"cell": {"a": 11.191, "b": 8.858, "c": 5.273, "beta": 115.06}, "sites": [["La", "2a", 0, 0, 0], ["La", "2b", 0, 0.3796, 0.5], ["Ti", "4c", 0.236, 0.6059, 0.2023], ["Nb", "4c", 0.2304, 0.77, 0.6955], ["O", "4c", 0.1411, 0.6063, 0.7931], ["O", "4c", 0.1406, 0.1498, 0.4041], ["O", "4c", 0.141, 0.2279, 0.9029], ["O", "4c", 0.1406, 0.7678, 0.2865], ["O", "4c", 0.1404, 0.9343, 0.7724], ["O", "4c", 0.1462, 0.4467, 0.2785]], "relaxed_in": "r²SCAN", "starting_structure": "a calculated one from the Materials Project"}, "ground_state": {"method": "r²SCAN", "program": "dft", "energy_above_hull_meV_per_atom": 14, "magnetic_order": "none"}, "notes_on_the_results": {"notes": ["The Born charges, as means over directions and each element's atoms, are 4.68 for La, 5.08 for Ti, 6.08 for Nb and −2.64 for O. A line's dipole needn't follow from the mean Born charges, since their principal values run from 3.20 to 6.11 for Ti, from 4.06 to 7.20 for Nb and from −4.26 to −1.01 for O.", "The remaining notes are on the crystal's structure and ground state.", "The crystal lies 14 meV per atom above another structure of this formula, one from the Materials Project in space group Pna2_1."]}, "run_times": {"this_property": ["r²SCAN DFPT Γ-point phonons, permittivity and Born charges with their ground state (18 atoms, 45 k-points, further k-points of its own for the field's response): 37 s on 16 vCPUs (AMD EPYC)."]}}